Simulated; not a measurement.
{"formula": "Zr3Fe2Co", "space_group": "P4/mmm", "property": "optical response and colour of a metal", "method": {"name": "r²SCAN", "program": "dft", "known_error": "In our tests on 21 metals, its reflectance near 633 nm missed the measured one by 4 percentage points in the median, but by 19 to 28 in copper, TiN and AuAl₂, and in an earlier test by 38 in VN."}, "notes": ["The spectrum is that of independent particles, without local fields or spin–orbit coupling. The free electrons' damping isn't calculated, but taken as 0.1 eV. The transitions between bands are smeared by 0.1 eV, and their lifetimes, which would smooth peaks and dips, are left out.", "A reflectance is a flat surface's at normal incidence, and the colour is that of its mirror reflection in daylight. They and ε are means over polarisations. The film is free-standing and has that mean ε, and the sunlight is AM1.5G. The sphere is far smaller than the wavelength, and a value for a range is a mean over photon energy.", "These are the figures of the magnetic order that is given, and can change much with that order. The plasma energy and colour can be far off if the moments are false.", "The lowest plasmon is taken as the first energy at which ε₁ rises through zero with an ε₂ under 2, or under 5 if that zero is sharp. The strongest peak of energy loss can lie far higher. Over 8 eV ε₁ often grazes zero, so the plasmon can be many eV wide, and another zero could have counted. Its energy hasn't been tested against measurement.", "The remaining notes are on the crystal's structure and ground state.", "r²SCAN puts the magnetic metals Cr, Fe and Co too low in energy beside many of their compounds, so one that has been made can seem unstable, most of all where that element is among its competing phases.", "r²SCAN can give a metal moments that are too large, or that the real one lacks, and can choose the wrong order."], "structure": {"cell": {"a": 3.201, "c": 9.637}, "sites": [["Zr", "1a", 0, 0, 0], ["Zr", "2g", 0, 0, 0.3312], ["Fe", "2h", 0.5, 0.5, 0.1684], ["Co", "1d", 0.5, 0.5, 0.5]], "relaxed_in": "r²SCAN", "starting_structure": "a guess, made by putting other elements into a known structure and scaling its cell"}, "values": {"unscreened_plasma_energy_of_free_electrons_eV": 4.93, "least_unscreened_plasma_energy_over_polarisations_eV": 4.68, "polarisation_of_plasmon_and_onset": "none, as they are those of the mean ε", "lowest_plasmon_eV": 17.6, "interband_onset_eV": null, "reflectance_percent": {"450 nm": 49, "550 nm": 52, "633 nm": 53, "650 nm": 52}, "permittivity_at_633_nm": {"ε1": 5.6, "ε2": 23}, "interband_ε2": {"0.5 eV": 32, "0.75 eV": 19, "1 eV": 17, "1.25 eV": 17, "1.5 eV": 19, "2 eV": 22, "3 eV": 17, "5 eV": 12}, "colour_CIELAB": {"L*": 77, "a*": -1, "b*": 3, "C*": 3}, "sunlight_absorbed_by_an_opaque_piece_percent": 45, "daylight_through_a_10_nm_film_percent": 21, "width_of_hyperbolic_range_eV": 0.0, "absorption_of_a_small_sphere_in_water_um2_per_um3": {"400 to 700 nm": 12, "700 to 1350 nm": 6.1}, "mean_interband_ε2_from_800_to_2500_nm": 19}, "ground_state": {"method": "r²SCAN", "program": "dft", "energy_above_hull_meV_per_atom": 80, "magnetic_order": "ferrimagnetic"}, "notes_on_the_results": {"notes": ["The free electrons' plasma energy is 4.93 eV (5.0 across c and 4.7 along c). The mean ε₁ first rises through zero at 1.16 eV, but with an ε₂ of 18 that is too damped to count as a plasmon. The lowest zero that is sharp, or has little loss, is the plasmon at 17.60 eV.", "Up to 8 eV, the mean ε₂ of the transitions between bands has a local peak of 23 at 1.9 eV. It is already over 1 at 0.3 eV, the lowest energy that is looked at, so no onset is given. A clear window, in which it stays under 1 just above the plasmon, is looked for only where the plasmon lies under 5 eV.", "At 633 nm, depending on the polarisation, it reflects 52% across c and 54% along c, a contrast of 2 points.", "The absorption of a small sphere of it in water has no strong, clear peak between 0.5 and 5 eV, but rises to 43 μm² per μm³ by 5 eV. The sphere's plasmon needs ε₁ near −3.5 and a small ε₂.", "From 3.49 eV to 3.65 eV, ε₁ is negative for one polarisation and positive for another, and that is the widest of several such stretches. But to count as hyperbolic it has to be larger in size than ε₂ in both, and no such range is 0.05 eV wide. Within that stretch it comes nearest at 3.56 eV, where ε is 0.59 + 17i across c and −0.58 + 18i along c."]}, "run_times": {"this_property": ["r²SCAN single point with independent-particle optics (6 atoms, 1,024 k-points, 107 bands, k·p interpolation between the k-points, spin-polarised): 3.2 min on 4 vCPUs (AMD EPYC)."]}}